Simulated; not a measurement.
{"kind": "the pinning of a ferroelectric domain wall by a point defect", "material": "Hf₀.₅Zr₀.₅O₂ (ordered, in planes that alternate along c)", "phase": "the polar orthorhombic phase (Pca2₁), with its long axis a, its polar and spacer layers of oxygen stacked along b, and its polar axis c. Its non-polar parent is taken as the cubic fluorite", "condition": "on its own relaxed lattice", "wall": "180° wall on (110), with the tetragonal pattern reversed and the polar layers in register", "domains": "B is A under the operation (a,b,−c) about a cation's site of the cubic fluorite. The tetragonal pattern is the oxygen columns' alternating shift along a.", "route": "As the wall moves, the threefold oxygens pass through the cations' plane, into the next tetrahedron along c.", "defect": "Gd in place of Hf, with a charge of −1", "site": "at (0, 0, 0) of the non-polar parent's cell", "method": "Plane-wave PAW DFT at 0 K, with no applied field and no zero-point energy, in our DFT code, whose builds are named with the runs below. The main method is r²SCAN+rVV10, on whose forces the structures were relaxed. The periodic cell has 216 sites and two walls, and is 33 Å long. Its vectors are held at the clean cell's, midway through a step. The defect repeats every 8.9 Å along the wall, one to 74 Å², and every energy is for that area. A uniform background balances its charge, with no correction. Its images make a charged sheet, whose field can attract a wall that is more polarisable than a domain. One wall was put at 4 places, 3.6 Å apart. At each, the defect began on its own site, wherever the switching had carried that, and its diffusion wasn't searched. Deep in a domain the defect lies 10.0 Å or more from either wall. Each time DFT relaxed it, the learned potential PET-MAD then relaxed 11 shaken copies, and DFT tried the lowest other forms that it found, and those from the wall's other places, if any. PET-MAD also relaxed up to 10 starts each time with one nearby oxygen moved by about 1 Å. DFT tried up to three low forms from those, and any like forms from the other places, short of a hop, which lowered 1 of the 6 structures, by up to 0.14 eV. A wall's stated distance leaves out any slide or lean of under a fifth of a step. At its lowest place, the host's moves and any empty site count from a clean cell whose wall lies only about there, which can shift them by 0.1 Å or more. A climbing elastic band joins each place to the next. It began on the clean wall's path, and on another too where PET-MAD found a lower one from other orders of the moving rows. The values in r²SCAN, PBEsol, LDA and HSE06 are single points on the main method's structures, stretched to each one's own lattice, which tend to agree better than separate relaxations would. Our DFT code's energies are on a shifted 2×2×1 k-mesh, at a cutoff of 540 eV (510 in HSE06). Its search for lower electronic states was on for each of those points, which were closed shells, without spin. Gd's 4f shell is held in the core, as in a 3+ ion.", "numerical_checks": "For 55 cases in AlN, GaN and ZnO, a cell of 1.5 or 2 times the area, with longer columns, changed 54 bindings by 0.012 eV on average (7% of their mean size, and 0.15 eV at most, though some under 0.04 eV rose by half or more), and one by 0.22 eV, or 46% (GaN's N vacancy with a charge of +3, which took another form in the wider cell). But the barrier through the defect, less the clean wall's, fell in 46 of the 47 that have one, on average by about 100% of its mean size, and in nine enough to change its sign. For three defects in PbTiO₃, at 2.25 times the area, those two changes were 27% and 87%. For six at HfO₂'s Pbca wall, at twice the area, they were 7% and 104%, and for a charged vacancy the second changed sign. At another of HfO₂'s (010) walls three bindings fell by 8 to 38%, most for a charged vacancy that had held the wall partway through a step. So barriers, and such bindings, hold only for the cell that is named. Other walls of fluorites, and the niobates, hadn't been compared so. In 16 cases VASP's bindings on the same structures differed by 4% on average. Three times as many shaken copies changed none of 15 defects in AlN, HfO₂ and PbTiO₃ by over 1 meV, but shakes can miss a lower form altogether. Only fluorites can have had such starts, and the method says if they did. ", "series": ["The 180° wall on (110), with the tetragonal pattern reversed and the polar layers in register, moving so that the threefold oxygens pass through the cations' plane, into the next tetrahedron along c, in Hf₀.₅Zr₀.₅O₂ (ordered, in planes that alternate along c), on its own relaxed lattice, with a defect at (0, 0, 0) of the non-polar parent's cell, in a supercell of 216 sites, changing the defect", "The 180° wall on (110), with the tetragonal pattern reversed and the polar layers in register, moving so that the threefold oxygens pass through the cations' plane, into the next tetrahedron along c, with Gd in place of a cation, with a charge of −1, at (0, 0, 0) of the non-polar parent's cell, in a supercell of 216 sites, changing the crystal"], "lab_check": "No measured wall energy, barrier or binding energy was found for HfO₂ or ZrO₂, so these values are unchecked. Of the first twelve 180° walls calculated in Hf₀.₅Zr₀.₅O₂, the main method's lowest is the one that is locally Pbca, which is the one that has been imaged (PMC8814215). That is a weak test, since earlier calculations agree. A preprint's line scans find more La at two of HfO₂'s walls than in the domains (arXiv:2603.15041), and our mark, set beforehand, was that La paired with a vacancy binds by over 0.05 eV at more than half of the walls. It does so at four of the six that were calculated, one of them by only 0.07 eV, and the other two give no binding, since the vacancy hops. That too is weak, as it tests only a sign, and our rule for telling a hop was settled after those runs.", "doubts": ["Some of these results are doubtful; see the notes after them."], "frame": "The wall lies in the xy plane, with the domain A above it and B below, and a step moves it upwards, so that B grows. From the non-polar parent, A's cations are shifted against its anions towards +x, and B's towards −x, and at a 90° wall both towards +z as well. A row is a line of atoms along x.", "meanings": "The binding energy is how far the lowest of the wall's places lies below the defect deep in the domain that it prefers. It's about zero or negative for a defect that repels the wall. The highest climb is the largest rise from any place to a later one as the wall passes, where steps beyond those calculated are taken to have the clean barrier.", "binding_energy_eV": {"r²SCAN+rVV10": 0.051, "r²SCAN": 0.052, "PBEsol": 0.046, "LDA": 0.045, "HSE06": 0.053}, "energy_deep_in_B_less_that_deep_in_A_eV": {"r²SCAN+rVV10": 0.0, "r²SCAN": 0.0, "PBEsol": -0.001, "LDA": 0.0, "HSE06": 0.0}, "clean_wall's_barrier_eV": {"r²SCAN+rVV10": 0.245, "r²SCAN": 0.262, "PBEsol": 0.256, "LDA": 0.257, "HSE06": 0.283}, "highest_climb_to_pass_the_defect_upwards_and_downwards_eV": {"r²SCAN+rVV10": [0.358, 0.307], "r²SCAN": [0.396, 0.345], "PBEsol": [0.366, 0.32], "LDA": [0.346, 0.302], "HSE06": [0.43, 0.377]}, "agreement": "The methods agree on the sign of the defect's binding energy to the wall, and span 15% of the largest value. The methods agree on the sign of the highest climb to pass the defect, in the harder direction, less the clean wall's barrier, and span 39% of the largest value.", "as_the_wall_passes": {"states": ["defect deep in A", "wall 6.4 Å below the defect", "top of band 1", "wall 2.8 Å below the defect", "top of band 2", "wall 0.5 Å below the defect", "top of band 3", "wall 4.5 Å above the defect", "defect deep in B"], "energies_eV": {"r²SCAN+rVV10": [0.0, -0.052, 0.257, 0.095, 0.257, 0.027, 0.306, 0.025, 0.0], "r²SCAN": [0.0, -0.052, 0.282, 0.109, 0.3, 0.045, 0.344, 0.02, 0.0], "PBEsol": [0.0, -0.046, 0.272, 0.098, 0.27, 0.052, 0.319, 0.024, -0.001], "LDA": [0.0, -0.046, 0.267, 0.091, 0.243, 0.033, 0.3, 0.029, 0.0], "HSE06": [0.0, -0.053, 0.31, 0.121, 0.331, 0.053, 0.377, 0.013, 0.0]}}, "in_r²SCAN+rVV10": {"clean_wall_energy_mJ_per_m2": 163, "single_domain": {"lattice_Å": {"a": 5.251, "b": 5.039, "c": 5.063}, "change_of_polarisation_as_the_wall_passes_by_Berry_phases_µC_per_cm2": 134.4}, "deep_in_A": {"Gd in place of Hf": {"distances_to_the_nearest_counter_ions_Å": [2.18, 2.24, 2.28, 2.32, 2.32, 2.34, 2.37, 3.2], "Bader_charge": 2.2}, "furthest_move_of_a_host_atom": "O, by 0.20 Å"}, "deep_in_B": {"Gd in place of Hf": {"distances_to_the_nearest_counter_ions_Å": [2.18, 2.24, 2.28, 2.32, 2.32, 2.34, 2.37, 3.21], "Bader_charge": 2.2}, "furthest_move_of_a_host_atom": "O, by 0.20 Å"}, "at_the_lowest_of_the_wall's_places": {"Gd in place of Hf": {"distances_to_the_nearest_counter_ions_Å": [2.19, 2.24, 2.27, 2.32, 2.32, 2.33, 2.37, 3.25], "Bader_charge": 2.2}, "furthest_move_of_a_host_atom": "O, by 0.20 Å"}}, "from_the_last_filled_level_to_the_first_empty_one_on_the_k-mesh_deep_in_A_deep_in_B_and_at_the_lowest_place_eV": {"about": "The charged sheet bends the bands across this cell, which can narrow these by 1 eV or more, and in a squat cell its images can widen them. So they're neither the crystal's gap nor a lone defect's level.", "r²SCAN+rVV10": [4.34, 4.34, 4.35], "HSE06": [5.43, 5.43, 5.44], "with_the_walls_and_no_defect": {"r²SCAN+rVV10": 4.6, "HSE06": 5.71}}, "structure_in_r²SCAN+rVV10": {"about": "The atoms within 3.9 Å of the defect at the lowest of the wall's places, in Å from it.", "atoms": ["Gd 0.000 0.000 0.000", "O 0.744 0.656 -1.957", "O -1.340 -1.787 -0.218", "O 0.749 2.065 0.586", "O -2.037 1.078 -0.295", "O 1.297 -0.186 1.919", "O 1.298 -1.914 -0.317", "O -1.323 -0.057 1.968", "O -1.828 -0.342 -2.670", "O 3.193 1.023 -0.319", "Zr 2.524 1.656 1.651", "Zr -2.557 1.665 1.646", "Zr 2.528 -1.856 1.515", "Zr -2.546 -1.854 1.526", "Hf -0.026 -3.525 -0.059", "O 0.675 -2.934 1.883", "Hf -0.002 0.288 3.556", "O 0.633 -1.831 -3.062", "Zr -2.544 1.638 -2.141", "Zr 2.550 1.636 -2.151", "Hf 0.028 0.017 -3.736", "Hf 0.000 3.791 -0.061", "Zr 2.527 -2.139 -1.996", "Zr -2.540 -2.136 -1.986"]}, "notes_on_the_results": {"doubts": ["The clean barrier in this cell is 20% above that of the same wall in its narrowest cell, for equal areas."]}, "run_times": ["r²SCAN+rVV10 relaxation of the unit cell in our DFT code, with starts or steps proposed by the learned potential PET-MAD, and its Berry phases (12 atoms): 55 s on 8 vCPUs (AMD EPYC).", "r²SCAN+rVV10 relaxations and elastic bands of a clean wall in our DFT code, with starts or steps proposed by the learned potential PET-MAD and a rough term for long-range fields (108 atoms): 1,569 s on 16 vCPUs (AMD EPYC).", "r²SCAN+rVV10 single points in our DFT code, with a search for lower electronic states, 3 runs (108 to 216 atoms): 423 to 2,469 s each on 16 vCPUs (AMD EPYC).", "r²SCAN+rVV10 relaxations and elastic bands of the clean wall in the defect's cell, in our DFT code, with starts or steps proposed by the learned potential PET-MAD (216 atoms): 3,221 s on 32 vCPUs (AMD EPYC).", "r²SCAN+rVV10 relaxations of the defect with the wall at one place, in our DFT code, with starts or steps proposed by the learned potential PET-MAD, 6 runs (216 atoms): 329 to 1,762 s each on 16 vCPUs (AMD EPYC, Intel Xeon).", "r²SCAN+rVV10 relaxations in our DFT code, where the defect's forms at the wall's places differed, from each other's, 2 runs (216 atoms): 5 to 2,124 s each on 16 vCPUs (AMD EPYC, Intel Xeon).", "a search by the learned potential PET-MAD for forms of the defect with one anion moved far, and r²SCAN+rVV10 relaxations in our DFT code of any low ones, 6 runs (216 atoms): 96 to 394 s each on 16 vCPUs (AMD EPYC, Intel Xeon).", "r²SCAN+rVV10 elastic bands of one step of the wall, in our DFT code, with starts or steps proposed by the learned potential PET-MAD, 3 runs (216 atoms): 2,135 to 6,545 s each on 16 vCPUs (Intel Xeon).", "r²SCAN relaxation of the unit cell in our DFT code, with starts or steps proposed by the learned potential PET-MAD, and its Berry phases (12 atoms): 61 s on 8 vCPUs (AMD EPYC).", "r²SCAN single points in our DFT code, with a search for lower electronic states, 2 runs (216 atoms): 948 to 2,726 s each on 16 vCPUs (AMD EPYC).", "PBEsol relaxation of the unit cell in our DFT code, with starts or steps proposed by the learned potential PET-MAD, and its Berry phases (12 atoms): 62 s on 8 vCPUs (AMD EPYC).", "PBEsol single points in our DFT code, with a search for lower electronic states, 2 runs (216 atoms): 627 to 1,596 s each on 16 vCPUs (AMD EPYC).", "LDA relaxation of the unit cell in our DFT code, with starts or steps proposed by the learned potential PET-MAD, and its Berry phases (12 atoms): 55 s on 8 vCPUs (AMD EPYC).", "LDA single points in our DFT code, with a search for lower electronic states, 2 runs (216 atoms): 319 to 1,534 s each on 16 vCPUs (AMD EPYC, Intel Xeon).", "HSE06 relaxation of the unit cell in our DFT code, with starts or steps proposed by the learned potential PET-MAD (12 atoms): 60 s on 8 vCPUs (AMD EPYC).", "HSE06 single points in our DFT code, with a search for lower electronic states (216 atoms): 140 s on one H100.", "HSE06 single points in our DFT code, with a search for lower electronic states (216 atoms): 20,831 s on 32 vCPUs (Intel Xeon)."]}